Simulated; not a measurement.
{"formula": "Na3Ag3HgF8", "space_group": "R-3m", "property": "electric field gradients and quadrupole couplings", "method": {"name": "r²SCAN", "program": "dft", "known_error": "These runs use's own PAW data, which differ from the ground state's."}, "notes": ["The gradients are for atoms at rest. Vzz is the tensor's principal value of largest size. A coupling is the size of eQVzz/h, for the isotope's tabulated quadrupole moment Q (Stone, IAEA, INDC(NDS)-0833, 2021). A site's number counts its element's sites in the structure's order.", "Spin–orbit coupling is left out, which can move the gradients at and beside Hg. In our tests it moved some heavy elements' by next to nothing, and Bi's in Bi₂Se₃ by over half.", "We haven't compared a gradient at Hg with measurement, so the known error doesn't cover it.", "The remaining notes are on the crystal's structure and ground state.", "r²SCAN puts Cu's and Ag's filled d levels too high, so such a compound's gap is typically 1 to 2 eV too narrow, and can close."], "caution": "Some of these results are doubtful; see the notes after them.", "structure": {"cell": {"a": 6.681, "c": 17.07}, "sites": [["Na", "9d", 0.5, 0, 0.5], ["Ag", "9e", 0.5, 0, 0], ["Hg", "3b", 0, 0, 0.5], ["F", "6c", 0, 0, 0.2407], ["F", "18h", 0.1659, 0.8341, 0.5736]], "relaxed_in": "r²SCAN", "starting_structure": "a calculated one from the Alexandria database"}, "values": {"sites": {"Na": {"Vzz_1e21_V_per_m2": -0.23, "asymmetry": 0.1, "isotope": "23Na", "quadrupole_coupling_size_MHz": 0.574, "highest_NQR_line_MHz": 0.287}, "Ag": {"Vzz_1e21_V_per_m2": 2.26, "asymmetry": 0.92}, "Hg": {"Vzz_1e21_V_per_m2": 4.44, "asymmetry": 0.01, "Vzz_axis": "along c", "isotope": "201Hg", "quadrupole_coupling_size_MHz": 41.5, "highest_NQR_line_MHz": 20.8}, "F1": {"Vzz_1e21_V_per_m2": 0.85, "asymmetry": 0.01}, "F2": {"Vzz_1e21_V_per_m2": 3.04, "asymmetry": 0.29}}}, "ground_state": {"method": "r²SCAN", "program": "dft", "energy_above_hull_meV_per_atom": 42, "magnetic_order": "none"}, "notes_on_the_results": {"notes": ["Where the asymmetry is near 1, Vzz's sign and axis say little.", "The remaining notes are on the crystal's structure and ground state.", "The crystal's relaxation began in space group C2/m with 15 atoms in the primitive cell, and ended within 0.03 Å of the higher symmetry of space group R-3m."]}, "run_times": {"this_property": ["r²SCAN single point with electric field gradients (15 atoms, 180 k-points): 39 s on 4 vCPUs (Intel Xeon)."]}}